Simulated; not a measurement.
{"formula": "Y3Co3Ga8", "space_group": "Immm", "property": "electric field gradients and quadrupole couplings", "method": {"name": "r²SCAN", "program": "dft", "known_error": "In our tests on 74 crystals, none a known magnet or with a U, 83 quadrupole couplings lay typically 10% from the measured ones, but small ones can be far off, and in four salts with nearly degenerate d orbitals Fe's Mössbauer splittings were mostly 1.6 to 3 times too large."}, "notes": ["The gradients are for atoms at rest. Vzz is the tensor's principal value of largest size. A coupling is the size of eQVzz/h, for the isotope's tabulated quadrupole moment Q (Stone, IAEA, INDC(NDS)-0833, 2021). A site's number counts its element's sites in the structure's order.", "The gradients are those of the magnetic state, whose order, uneven filling of the orbitals or slight distortion can give a site a gradient or an asymmetry that the structure's symmetry forbids. Where it makes a site's atoms differ, the largest is given. An NQR line leaves out the hyperfine field of that order, which would split it.", "The remaining notes are on the crystal's structure and ground state.", "r²SCAN puts the magnetic metals Cr, Fe and Co too low in energy beside many of their compounds, so one that has been made can seem unstable, most of all where that element is among its competing phases.", "r²SCAN can give a metal moments that are too large, or that the real one lacks, and can choose the wrong order."], "caution": "Some of these results are doubtful; see the notes after them.", "values": {"sites": {"Y1": {"Vzz_1e21_V_per_m2": -1.43, "asymmetry": 0.78}, "Y2": {"Vzz_1e21_V_per_m2": 4.17, "asymmetry": 0.89}, "Co1": {"Vzz_1e21_V_per_m2": 1.83, "asymmetry": 0.84, "isotope": "59Co", "quadrupole_coupling_size_MHz": 18.6, "highest_NQR_line_MHz": 3.69}, "Co2": {"Vzz_1e21_V_per_m2": 0.95, "asymmetry": 0.97, "isotope": "59Co", "quadrupole_coupling_size_MHz": 9.64, "highest_NQR_line_MHz": 1.86}, "Ga1": {"Vzz_1e21_V_per_m2": 5.37, "asymmetry": 0.06, "Vzz_axis": "along c", "isotope": "69Ga", "quadrupole_coupling_size_MHz": 22.2, "highest_NQR_line_MHz": 11.1}, "Ga2": {"Vzz_1e21_V_per_m2": 3.54, "asymmetry": 0.48, "Vzz_axis": "at 84° to its shortest bond (to Co)", "isotope": "69Ga", "quadrupole_coupling_size_MHz": 14.6, "highest_NQR_line_MHz": 7.59}}}, "structure": {"cell": {"a": 4.14, "b": 9.404, "c": 12.249}, "sites": [["Y", "2a", 0, 0, 0], ["Y", "4i", 0, 0, 0.3095], ["Co", "2d", 0.5, 0, 0.5], ["Co", "4h", 0, 0.1855, 0.5], ["Ga", "8l", 0, 0.2876, 0.1258], ["Ga", "8l", 0, 0.3629, 0.3453]], "relaxed_in": "r²SCAN", "starting_structure": "a calculated one from the Alexandria database"}, "ground_state": {"method": "r²SCAN", "program": "dft", "energy_above_hull_meV_per_atom": 44, "magnetic_order": "antiferromagnetic"}, "notes_on_the_results": {"notes": ["By Löwdin's projections, Ga1's p orbital along the axis of Vzz holds 0.72 electrons, and the two across it 0.85 each on average; Ga2's p orbital along the axis of Vzz holds 0.73 electrons, and the two across it 0.80 each on average. These counts move charge from anions to cations, so they compare only between sites with like neighbours, and to about 0.03 electron. In our tests an imbalance of under 0.2 electron followed the gradient poorly.", "At Y1, Y2, Co1 and Co2, a coarser mesh of k-points may change the gradient by up to a quarter, or by 0.04 × 10²¹ V/m² where it is small.", "Where the asymmetry is near 1, Vzz's sign and axis say little."]}, "run_times": {"this_property": ["r²SCAN single point with electric field gradients, 2 runs (28 atoms, spin-polarised): 44 s (120 k-points) and 59 s (216 k-points) on 16 vCPUs (AMD EPYC).", "r²SCAN single point (28 atoms, 192 k-points, spin-polarised): 1.8 min on 16 vCPUs (AMD EPYC).", "Together these used 56 vCPU-minutes."]}}